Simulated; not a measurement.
{"material": "amorphous SiO₂/largely crystalline HfO₂ with an oxide layer of 50% Li and 50% U", "family": "dipole layers between amorphous silica and largely crystalline hafnia", "design": {"dopant": "Li", "codopant": "U", "share": 50}, "added_cations_1e14_per_cm2": {"Li": 3.63, "U": 3.63}, "method": "Learned potentials made this structure. NEP89 quenched the two films, and PET-MAD relaxed them, and then, with every mass set to 25 u, melted the middle of the stack at 5000 K, held it at 3200 K for 4.5 ps, cooled it to 1400 K in 9 ps and then to 100 K, and relaxed it. r²SCAN at 500 eV (PAW, Γ point, dipole correction) then relaxed it for up to 12 steps, towards 0.12 eV/Å. Atoms tagged 0 stayed where the potentials put them, and those tagged 2 moved as one body. The undoped stacks' and crystalline oxides' values were calculated beforehand in the DFT code, with the same PAW files. A threshold shift is the vacuum step of a blank, which is the same stack with a layer of HfO₂, less this stack's.", "check_against_measurements": "This method missed its check: for six elements, differences between mean shifts were 0.32 V off, where 0.25 was allowed and predicting no change gives 0.44. That supports a large change's direction, and not its size. The other quantities are unchecked. No measured shift was compared for Li. No measured shift was compared for U.", "limits": "There is no silicon channel, gate metal or fixed charge, and the layer was put at the interface by hand. The potentials have no explicit long-range electrostatics. PET-MAD's energies favour large dipoles more than r²SCAN's do, so it probably exaggerates differences between layers. The slab's free faces can set its gap. The melt's height is fixed by an assumed volume for each oxide, which the added thickness mostly repeats.", "note": "This is one small glass. Its step scatters from glass to glass by 0.6 to 1.2 V, depending on the layer, so only the mean of many is a prediction. A state's shares are as the DFT code divides it among the atoms, and another division would give other shares.", "zero_of_the_shifts": "The blank only adds HfO₂ to HfO₂, which should shift nothing, yet its vacuum step lies 0.26 ± 0.05 V from that of the stack with no layer, for an unknown cause. So the zero of these shifts is unsure by about that much, and those from the blank were mostly more negative than the measured ones.", "threshold_shift_of_all_cells_V": {"mean": -0.603, "standard_error": 0.077, "cells": 122, "mean_from_the_stack_with_no_layer": -0.338}, "r2SCAN": {"vacuum_step_hafnia_less_silica_eV": -1.136, "slab_gap_eV": 1.641, "highest_filled_state_shares": {"O": 0.93, "Si": 0.0, "Hf": 0.04, "U": 0.0, "Li": 0.02}, "lowest_empty_state_shares": {"O": 0.11, "Si": 0.0, "Hf": 0.01, "U": 0.88, "Li": 0.0}, "threshold_shift_V": 0.17, "largest_force_left_eV_per_angstrom": 0.305, "dopants": {"Li": {"effective_coordination_number": 2.89, "oxygen_bond_angstrom": 1.978, "share_of_its_oxygens_on_Si": 0.36, "share_of_its_oxygens_on_Hf": 0.82}, "U": {"effective_coordination_number": 4.83, "oxygen_bond_angstrom": 2.05, "share_of_its_oxygens_on_Si": 0.14, "share_of_its_oxygens_on_Hf": 0.81}}, "Si_O_Si_bridges": 43, "oxygens_on_one_Si": 10, "O_O_bonds": 0}, "HSE06_on_that_structure": {"vacuum_step_hafnia_less_silica_eV": -1.246, "slab_gap_eV": 2.985}, "structure_from_the_learned_potentials": {"cell_angstrom": [10.5, 10.5, 29.0], "elements": "O Si Si Si O O O Si O O O O O O O Si O O Si Si O O Si O O Si O O Si O Si O Si O Si O O O Si O O O O O Si Si O O O Si O O O O Si O O Si O O O O O Si O Si O Si Si Si O O O O Hf O O O Hf Hf O Hf O Hf Hf O O Hf O O O O Hf O O O O Hf Hf O O O Hf O O Hf O O O O Hf O Hf Hf O O Hf Hf Hf O O O O O O O O O Hf O O Hf Hf Hf Hf O O O O Hf O O O O U U Li Li O O U O U O O O O O O O O O O Li O Li", "tags": "0001010110010101001110110111000101111000000100001001010101111010110001011212121111122222121211121222222211212221121212112122121111212212112221111111111111111111111111", "positions_angstrom": [[7.743, 0.365, 5.703], [9.655, 6.299, 8.322], [7.18, 1.645, 6.578], [9.352, 6.356, 11.513], [1.966, 5.513, 5.905], [2.794, 3.853, 9.893], [10.245, 7.582, 7.537], [1.956, 9.347, 10.458], [1.538, 2.036, 11.154], [6.762, 8.245, 5.509], [7.498, 1.3, 8.156], [0.59, 10.157, 10.709], [8.402, 5.485, 7.671], [9.1, 7.784, 12.279], [0.429, 5.288, 8.244], [8.18, 0.764, 11.255], [3.124, 0.401, 6.93], [3.268, 7.054, 7.668], [1.758, 6.684, 12.129], [2.854, 2.977, 11.258], [5.007, 6.268, 9.798], [9.973, 4.476, 5.952], [4.701, 6.609, 11.327], [5.3, 5.788, 12.619], [5.882, 6.712, 7.496], [4.974, 2.657, 15.247], [8.378, 5.248, 12.089], [7.413, 10.248, 10.228], [1.796, 0.036, 7.8], [5.55, 1.588, 6.379], [4.544, 6.226, 8.254], [7.953, 2.219, 18.25], [3.195, 3.532, 8.346], [9.327, 6.616, 9.881], [5.625, 1.808, 12.288], [3.622, 9.589, 17.731], [5.645, 2.556, 13.715], [1.057, 1.199, 8.694], [6.973, 10.341, 8.705], [4.412, 6.795, 5.369], [4.245, 4.676, 7.872], [9.366, 8.758, 5.517], [4.045, 2.17, 8.455], [3.155, 6.09, 11.49], [7.913, 9.271, 6.098], [8.308, 4.665, 6.274], [7.144, 5.593, 5.47], [2.264, 9.379, 8.845], [4.365, 2.364, 11.408], [2.872, 6.86, 6.09], [5.365, 10.351, 8.347], [5.051, 8.174, 11.477], [7.734, 9.245, 7.747], [3.242, 10.032, 11.159], [6.051, 6.814, 5.884], [9.442, 1.567, 10.552], [7.751, 3.126, 6.248], [9.192, 9.074, 13.296], [5.245, 7.613, 15.714], [1.612, 7.984, 11.212], [0.586, 5.516, 17.902], [1.903, 3.441, 7.334], [2.607, 3.783, 12.655], [0.908, 4.65, 6.811], [0.404, 5.826, 11.908], [4.424, 9.518, 12.141], [0.64, 10.018, 6.828], [0.274, 8.526, 6.337], [4.538, 0.976, 7.497], [0.498, 1.194, 10.245], [1.712, 7.989, 5.699], [0.649, 7.531, 19.914], [8.849, 9.134, 17.289], [2.068, 5.794, 21.809], [7.425, 4.235, 17.817], [10.042, 2.299, 21.603], [6.078, 10.088, 15.563], [2.069, 9.295, 21.812], [9.669, 2.301, 19.504], [2.076, 4.132, 18.499], [6.219, 2.841, 16.306], [10.034, 5.597, 16.181], [0.513, 2.472, 18.035], [3.535, 9.294, 23.21], [6.199, 0.551, 22.108], [7.314, 2.302, 21.81], [4.787, 5.8, 21.626], [6.199, 7.549, 22.108], [8.615, 6.045, 17.721], [4.83, 0.548, 23.582], [0.178, 9.446, 13.798], [7.645, 4.051, 23.626], [4.781, 5.68, 19.349], [5.48, 0.938, 17.87], [0.709, 4.105, 20.026], [7.312, 9.3, 21.813], [0.844, 9.392, 17.945], [3.535, 2.293, 23.21], [8.792, 2.299, 23.19], [10.084, 7.549, 23.557], [7.644, 0.552, 23.625], [10.04, 5.798, 21.603], [3.534, 5.794, 23.208], [4.786, 9.299, 21.626], [5.968, 0.574, 20.101], [1.869, 0.716, 18.162], [2.387, 7.543, 23.626], [0.24, 7.408, 16.0], [2.387, 4.044, 23.626], [4.83, 7.545, 23.583], [0.955, 0.544, 22.091], [6.358, 8.869, 17.894], [4.554, 2.207, 19.511], [0.955, 4.044, 22.088], [8.636, 7.602, 19.757], [2.386, 0.544, 23.631], [10.468, 9.369, 15.811], [8.792, 5.798, 23.19], [3.636, 5.139, 13.655], [3.501, 3.983, 19.921], [10.085, 4.046, 23.559], [8.751, 0.341, 19.498], [10.082, 0.549, 23.558], [4.83, 4.048, 23.584], [8.879, 3.824, 16.377], [4.788, 2.301, 21.627], [3.386, 0.525, 19.709], [3.162, 5.858, 18.229], [4.881, 9.531, 19.399], [5.333, 7.571, 19.935], [2.07, 2.293, 21.812], [10.279, 2.484, 15.569], [0.954, 7.545, 22.088], [8.791, 9.298, 23.19], [9.825, 5.867, 19.487], [7.314, 5.799, 21.811], [4.064, 1.321, 15.412], [2.185, 6.508, 13.693], [7.645, 7.548, 23.625], [6.199, 4.05, 22.109], [10.04, 9.299, 21.603], [0.705, 0.644, 19.889], [9.9, 2.693, 13.721], [5.989, 3.89, 19.559], [4.093, 9.589, 15.636], [9.792, 9.172, 19.354], [8.581, 3.398, 12.544], [0.67, 4.0, 13.317], [6.074, 5.783, 17.744], [4.15, 4.071, 15.202], [7.094, 7.62, 16.535], [0.818, 4.257, 15.414], [7.169, 0.772, 17.004], [3.112, 2.42, 17.972], [8.497, 8.832, 14.758], [7.813, 6.32, 15.293], [3.908, 9.133, 13.589], [0.889, 0.783, 16.165], [7.149, 1.999, 11.669], [8.696, 4.164, 19.495], [8.55, 10.365, 12.513], [5.497, 0.201, 12.306], [2.31, 9.025, 15.639], [7.184, 5.911, 13.349], [8.706, 0.977, 15.895], [1.786, 7.338, 17.547]]}, "structure_after_r2SCAN": {"cell_angstrom": [10.5, 10.5, 29.0], "elements": "O Si Si Si O O O Si O O O O O O O Si O O Si Si O O Si O O Si O O Si O Si O Si O Si O O O Si O O O O O Si Si O O O Si O O O O Si O O Si O O O O O Si O Si O Si Si Si O O O O Hf O O O Hf Hf O Hf O Hf Hf O O Hf O O O O Hf O O O O Hf Hf O O O Hf O O Hf O O O O Hf O Hf Hf O O Hf Hf Hf O O O O O O O O O Hf O O Hf Hf Hf Hf O O O O Hf O O O O U U Li Li O O U O U O O O O O O O O O O Li O Li", "tags": "0001010110010101001110110111000101111000000100001001010101111010110001011212121111122222121211121222222211212221121212112122121111212212112221111111111111111111111111", "positions_angstrom": [[7.743, 0.365, 5.703], [9.655, 6.299, 8.322], [7.18, 1.645, 6.578], [9.247, 6.346, 11.44], [1.966, 5.513, 5.905], [2.777, 3.901, 9.874], [10.245, 7.582, 7.537], [1.942, 9.417, 10.448], [1.488, 2.14, 11.172], [6.762, 8.245, 5.509], [7.498, 1.3, 8.156], [0.583, 10.233, 10.723], [8.402, 5.485, 7.671], [8.651, 7.745, 12.059], [0.429, 5.288, 8.244], [8.155, 0.833, 11.199], [3.124, 0.401, 6.93], [3.268, 7.054, 7.668], [1.675, 6.814, 12.211], [2.825, 3.082, 11.274], [4.936, 6.267, 9.808], [9.973, 4.476, 5.952], [4.653, 6.667, 11.318], [5.308, 5.85, 12.571], [5.882, 6.712, 7.496], [4.569, 2.491, 15.037], [8.333, 5.173, 11.97], [7.397, 10.271, 10.226], [1.796, 0.036, 7.8], [5.55, 1.588, 6.379], [4.544, 6.226, 8.254], [7.067, 1.945, 18.261], [3.195, 3.532, 8.346], [9.299, 6.636, 9.838], [5.545, 1.814, 12.237], [3.163, 8.744, 17.41], [5.51, 2.546, 13.671], [1.057, 1.199, 8.694], [6.973, 10.341, 8.705], [4.412, 6.795, 5.369], [4.245, 4.676, 7.872], [9.366, 8.758, 5.517], [4.045, 2.17, 8.455], [3.112, 6.205, 11.608], [7.913, 9.271, 6.098], [8.308, 4.665, 6.274], [7.144, 5.593, 5.47], [2.264, 9.379, 8.845], [4.307, 2.374, 11.348], [2.872, 6.86, 6.09], [5.365, 10.351, 8.347], [5.018, 8.237, 11.398], [7.734, 9.245, 7.747], [3.23, 10.157, 11.09], [6.051, 6.814, 5.884], [9.415, 1.634, 10.503], [7.751, 3.126, 6.248], [8.989, 8.984, 13.051], [4.775, 7.083, 15.336], [1.647, 8.069, 11.219], [-0.172, 5.344, 17.82], [1.903, 3.441, 7.334], [2.649, 3.906, 12.66], [0.908, 4.65, 6.811], [0.294, 6.038, 11.948], [4.361, 9.556, 12.068], [0.64, 10.018, 6.828], [0.274, 8.526, 6.337], [4.538, 0.976, 7.497], [0.487, 1.264, 10.242], [1.712, 7.989, 5.699], [-0.118, 7.212, 19.713], [8.318, 8.43, 17.035], [1.219, 5.444, 21.577], [6.655, 3.918, 17.636], [9.192, 1.949, 21.371], [5.705, 9.562, 15.516], [1.22, 8.945, 21.58], [8.852, 1.989, 19.323], [1.247, 3.821, 18.119], [5.615, 2.546, 16.304], [9.382, 5.296, 16.048], [-0.348, 2.1, 17.819], [2.685, 8.944, 22.978], [5.35, 0.201, 21.876], [6.465, 1.952, 21.578], [3.937, 5.45, 21.394], [5.35, 7.198, 21.876], [7.884, 5.709, 17.513], [3.98, 0.198, 23.35], [0.019, 8.974, 13.529], [6.796, 3.701, 23.394], [3.978, 5.308, 19.1], [4.59, 0.447, 17.526], [-0.12, 3.707, 19.761], [6.462, 8.95, 21.581], [0.246, 9.03, 17.736], [2.685, 1.943, 22.978], [7.942, 1.949, 22.958], [9.234, 7.199, 23.325], [6.794, 0.202, 23.393], [9.191, 5.448, 21.371], [2.684, 5.444, 22.976], [3.937, 8.949, 21.394], [5.172, 0.257, 19.829], [0.996, 0.458, 17.943], [1.537, 7.193, 23.394], [-0.106, 6.957, 15.727], [1.537, 3.694, 23.394], [3.981, 7.195, 23.351], [0.105, 0.194, 21.859], [5.824, 8.523, 17.833], [3.707, 1.856, 19.25], [0.105, 3.694, 21.856], [7.875, 7.295, 19.524], [1.537, 0.193, 23.399], [10.092, 8.91, 15.538], [7.942, 5.448, 22.958], [3.66, 5.352, 13.732], [2.642, 3.607, 19.603], [9.236, 3.696, 23.326], [7.986, -0.082, 18.915], [9.233, 0.198, 23.326], [3.981, 3.697, 23.352], [8.198, 3.538, 16.225], [3.938, 1.951, 21.395], [2.596, 0.072, 19.282], [2.429, 5.483, 17.898], [4.167, 9.112, 19.156], [4.552, 7.185, 19.729], [1.22, 1.942, 21.58], [9.617, 2.174, 15.544], [0.105, 7.195, 21.856], [7.941, 8.948, 22.958], [9.01, 5.515, 19.311], [6.464, 5.449, 21.579], [3.768, 1.084, 15.034], [2.096, 6.565, 13.769], [6.795, 7.198, 23.393], [5.35, 3.7, 21.877], [9.19, 8.948, 21.371], [-0.151, 0.305, 19.684], [9.65, 2.602, 13.69], [5.137, 3.529, 19.344], [3.639, 9.324, 15.484], [9.112, 8.777, 19.091], [8.536, 3.41, 12.408], [0.84, 3.471, 13.659], [5.357, 5.479, 17.58], [3.801, 3.922, 15.075], [6.522, 7.312, 16.396], [0.36, 3.829, 15.815], [6.443, 0.452, 17.004], [2.291, 2.056, 17.672], [8.275, 8.809, 14.502], [7.469, 6.169, 15.087], [3.689, 9.05, 13.433], [0.201, 0.431, 15.977], [7.077, 2.016, 11.63], [7.877, 3.859, 19.338], [8.583, 10.428, 12.431], [5.438, 0.206, 12.347], [1.833, 8.984, 15.324], [7.144, 6.053, 13.126], [7.992, 0.752, 15.977], [1.199, 6.902, 17.325]]}, "run_times": ["melt and quench of 2 cells with the learned potential PET-MAD, 64 runs (166 atoms): 2,204 to 5,526 s each on 4 vCPUs (AMD EPYC, Intel Xeon).", "r²SCAN relaxation, 127 runs (166 atoms): 460 to 5,782 s each on 16 vCPUs (AMD EPYC, Intel Xeon).", "HSE06 single point, 4 runs (166 atoms): 668 to 1,312 s each on 16 vCPUs (AMD EPYC, Intel Xeon)."]}